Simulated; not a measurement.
{"formula": "NdP5", "space_group": "P2_1/m", "property": "surface energy and band edges", "of": {"face": "(1 1 0)", "terminations": ["half a plane of P, with P at 0.66 Å and P at 0.88 Å beneath it as cut", "half a plane of P, with NdP at 0.38 Å beneath it as cut"]}, "method": {"name": "r²SCAN on a slab, with HSE06 for the band edges that are marked so", "program": "our DFT code", "known_error": "In our tests on ten faces, ionisation energies were on average 0.4 eV off in HSE06 and 0.8 in r²SCAN, and up to 1.1 and 1.7 too low (MgO), and seven faces' affinities 0.3 and 0.4 eV off on average, and up to 0.9 and 1.2; the surface energy is untested."}, "notes": ["The band edges given are the crystal's own.", "Broken P–P bonds may be left dangling, and a face that rebonds can have a far lower energy and other band edges.", "The surface stress is rough: in our test on one face of a metal, it went from 0.8 to 1.9 N/m with the mesh and the thickness.", "The cut leaves half of one plane on each side, and a face that ends in a whole plane can have very different values.", "The cut breaks 10.2 Nd–P (3.04 to 3.09 Å) and 3.4 P–P (2.16 to 2.21 Å) bonds per nm², for the two new faces together.", "The slab's two sides differ, so its energy and stress are their means, and any pair of numbers is in the order of the terminations.", "The band edges leave out the 4f levels of Nd, which may really lie in the gap and set the ionisation energy or the affinity.", "The slab is bare and stoichiometric. A learned potential (PET-OMat) chose its cut and starting positions, from which r²SCAN relaxed it, with its middle held. A reconstruction may have been missed.", "The remaining notes are on the crystal's structure and ground state.", "Nd is calculated as trivalent, with its 4f electrons held in the core, so their moment and levels are left out. Its PAW file is pslibrary's, regenerated with an added f projector that was set by agreement with VASP."], "caution": "Some of these results are doubtful; see the notes after them.", "structure": {"cell": {"a": 5.06, "b": 9.58, "c": 5.471, "beta": 102.19}, "sites": [["Nd", "2e", 0.0084, 0.25, 0.3491], ["P", "2e", 0.2924, 0.25, 0.9011], ["P", "4f", 0.2946, 0.5303, 0.4014], ["P", "4f", 0.3858, 0.5901, 0.0481]], "relaxed_in": "r²SCAN", "starting_structure": "a calculated one from the Materials Project", "slab": {"atoms": 120, "thickness_A": 22.0, "surface_cell": {"a": 5.47, "b": 21.67, "gamma": 84.3}}}, "values": {"mean_surface_energy_J_per_m2": 0.8, "ionisation_energy_eV": [4.95, 4.61], "electron_affinity_eV": [4.77, 4.44], "ionisation_energy_hse06_eV": [5.16, 4.85], "electron_affinity_hse06_eV": [4.62, 4.31], "work_function_eV": [4.92, 4.58], "mean_tensile_surface_stress_averaged_over_directions_N_per_m": -0.1, "outer_atoms_move_out_from_slab_middle_A": [{"P": -1.0}, {"P": -0.89}]}, "ground_state": {"method": "r²SCAN", "program": "our DFT code", "energy_above_hull_meV_per_atom": 0, "magnetic_order_without_4f_moments": "none"}, "notes_on_the_results": {"notes": ["Relaxing forms new P–P bonds of 2.13 Å in place of severed ones.", "It moves P atoms by up to 1.5 Å, so the values are of a face that has rearranged, and may no longer end as it was cut.", "The slab has no gap, because its faces have states of their own or charge passes between them. Moments or a larger reconstruction could open a gap and lower the energy.", "HSE06 was run on a mesh that is coarse for a slab with no gap, so its band edges are less sure.", "Another cut of this face gives 0.73 J/m², as the mean of its two sides.", "The remaining notes are on the crystal's structure and ground state.", "In r²SCAN, a gap as narrow as this crystal's is often half the real one, or less."]}, "run_times": {"this_property": ["The learned potential PET-OMat, first guess at the structure, which DFT may not use (12 atoms): 9 s on 4 vCPUs (AMD EPYC).", "The learned potential PET-OMat, screening and relaxations of candidate slabs, 3 runs (at most 128 atoms): from 63 s (1 face) to 6.4 min (14 faces) on 16 vCPUs (AMD EPYC), summing to 8.9 min.", "Our DFT code, r²SCAN relaxation in a fixed cell, 11 runs (cell with vacuum): from 26 s (24 atoms, 25 k-points, 6 steps) to 7.0 min (120 atoms, 14 k-points, 10 steps) on 16 vCPUs (AMD EPYC), summing to 21 min.", "Our DFT code, r²SCAN single point, 24 runs: from 10 s (24 atoms, 96 k-points) to 6.5 min (120 atoms, 30 k-points, cell with vacuum) on 16 vCPUs (AMD EPYC), summing to 31 min.", "Our DFT code, r²SCAN single point, 5 runs: from 14 s (12 atoms, 126 k-points) to 27 s (36 atoms, 6 k-points, cell with vacuum) on 4 vCPUs (AMD EPYC), summing to 1.8 min.", "Our DFT code, r²SCAN single point with band energies, 4 runs (cell with vacuum): from 53 s (60 atoms, 18 k-points, bands at 18 k-points) to 2.0 min (72 atoms, 18 k-points, bands at 22 k-points) on 16 vCPUs (AMD EPYC), summing to 5.7 min.", "Our DFT code, r²SCAN single point with band energies, 2 runs (12 atoms, bands at 1 k-point): 10 s (90 k-points) and 13 s (64 k-points) on 4 vCPUs (AMD EPYC).", "Our DFT code, HSE06 single point, 6 runs: from 2.5 min (12 atoms, 64 k-points) to 73 min (72 atoms, 4 k-points, cell with vacuum) on 16 vCPUs (AMD EPYC), summing to 1.9 h.", "Together these used 48 vCPU-hours.", "These runs were for 5 cuts of its faces together."]}}